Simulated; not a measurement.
{"formula": "CsLiNpCl6", "space_group": "P-31c", "property": "magnetic ground state among collinear orders", "method": {"name": "r²SCAN+rVV10", "program": "dft", "known_error": "On compounds of Ce, Yb and the actinides in our tests, it told rightly whether a magnet has a net moment or is an antiferromagnet in 29 of 41, and gave moments to 30 of 43 that have no magnetic order."}, "notes": ["The moments are spins alone, and a site's is that within a sphere whose radius is about 0.4 of its atom's shortest bond.", "The values with spin–orbit coupling rest on a further run, with no atom moved and the spins started along c. All the others leave it out. A small change in an actinide's spin doesn't show that the coupling matters little.", "A partly filled 5f shell has several states in r²SCAN, and a calculation can end in one that is up to 0.1 eV per atom above the lowest, with another gap and another ranking of the magnetic orders.", "The moments on neptunium are the spins alone, without the orbital moment, which opposes the spin and is usually as large or larger. The real moments on neptunium, and their order, may be quite different, or they may vanish.", "r²SCAN puts the filled 5f levels of neptunium too high and the empty ones too low, so the real gap may be much wider than r²SCAN's, as it was by 1.5 to 2 eV in our tests of three dioxides.", "With spin–orbit coupling a gap in r²SCAN+rVV10 is usually too narrow, so it needn't be nearer the real one than the gap without."], "caution": "Some of these results are doubtful; see the notes after them.", "structure": {"cell": {"a": 6.663, "c": 15.593}, "sites": [["Cs", "2b", 0, 0, 0], ["Li", "2c", "1/3", "2/3", 0.25], ["Np", "2d", "2/3", "1/3", 0.25], ["Cl", "12i", -0.0044, 0.3634, 0.6546]], "relaxed_in": "r²SCAN+rVV10", "starting_structure": "a calculated one from the Alexandria database"}, "values": {"magnetic_order": "ferromagnetic", "kind_of_order_is_decided_in_this_method": false, "net_moment_μB_per_formula_unit": 3.0, "magnetisation_T": 0.12, "site_moments_μB": {"Np": 2.86}, "with_spin_orbit": {"sizes_of_spin_moments_μB": {"Np": 2.72}, "net_spin_moment_μB_per_formula_unit": 2.87}, "without_it_on_the_same_k_points": {"sizes_of_spin_moments_μB": {"Np": 2.86}, "net_spin_moment_μB_per_formula_unit": 3.0}, "list_of_orders": [{"order": "parallel spins", "energy_meV_per_magnetic_atom": 0}, {"order": "spins opposed in none of the Np–Np pairs at 6.66 Å and all at 8.69 Å", "energy_meV_per_magnetic_atom": 0.0}, {"order": "spins opposed in none of the Np–Np pairs at 6.66 Å and half at 8.69 Å", "energy_meV_per_magnetic_atom": 0.0}, {"order": "spins opposed in 2/3 of the Np–Np pairs at 6.66 Å and 1/3 at 8.69 Å", "energy_meV_per_magnetic_atom": 0.2}]}, "ground_state": {"method": "r²SCAN+rVV10", "program": "dft", "energy_above_hull_meV_per_atom": 37}, "notes_on_the_results": {"notes": ["By their coarse meshes of k-points, the list's energies can be several meV off.", "The lowest orders that were compared lie within 1 meV per magnetic atom of each other, so in this method the crystal would order only below about 10 K, if at all, unless other pairs of spins couple more strongly.", "The magnetic order is undecided, since the lowest states are too close to rank with confidence. One of them has opposed spins and no net moment, and the values are for another.", "This is the lowest state found from seven collinear starts. The list's distances and energies, per Np, are from rougher runs with fewer k-points, on the structure relaxed from parallel spins. With the full k-points, and relaxed only where that promised a gain, the best other state lies within 0.1 meV per Np of it. The list leaves out further states, from +0.2 up."]}}